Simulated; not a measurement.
{"formula": "Ca2Co3O8", "space_group": "P-1", "property": "lattice thermal conductivity", "of": {"temperature_K": 600}, "method": {"name": "the phonons' Boltzmann equation with three-phonon, four-phonon and isotope scattering but none by spins, and wave-like tunnelling between branches, on forces from r²SCAN+U", "program": "The DFT code, phono3py 4.13 and FourPhonon 1.3, with our own scripts for the force constants", "known_error": "In our test of r²SCAN near 300 K on 44 crystals that are bonded in three dimensions, it lay typically 13% above single crystals' measured values and 50% above polycrystals', and one in ten was off by a factor of 2. None of those was a metal or a magnet, or held hydrogen."}, "notes": ["The crystal is taken as perfectly ordered, and any mixing of its elements on one kind of site, as in a solid solution, would usually lower the conductivity, and greatly if their masses differ widely.", "The conductivity is a mean over directions, for the perfect lattice as it is at 0 K, whether or not that survives to this temperature.", "The force constants were fitted to the forces in 142 randomly displaced supercells, with Born charges found by perturbation theory with PBEsol+U, on the crystal as relaxed in that, with a U of 3.32 eV on Co.", "The strongest bonds set the cubic forces' share, which says little of a loosely held atom.", "The carriers' medians are weighted by the heat that each mode carries, and that of the free path needn't be the product of the other two. These medians follow whichever modes still carry the heat, so more scattering can raise them.", "Branches are counted from the lowest at each wavevector.", "The phonons' mesh has 567 wavevectors, and a listed mode's share of the heat is that of all its equivalent wavevectors together. The modes nearest Γ also stand for the longer waves that the mesh misses, so their shares, and those of the lowest frequencies, depend on the mesh.", "Tunnelling between branches is in the conductivity, and is left out of the shares of the heat and of the medians.", "An element's sites are numbered in the order in which the structure lists them.", "The heat capacity and the diffusivity too are the vibrations' alone.", "Wavevectors q are in the reciprocal axes of the conventional cell.", "The remaining notes are on the crystal's structure and ground state.", "In our tests on oxides, the gap in r²SCAN with a U missed measured ones by 0.5 eV on average, and was about as often too wide as too narrow.", "r²SCAN+U can choose the wrong magnetic order, or give one to a crystal that really has none.", "With a U, an order of the d orbitals can distort a crystal far more than it really does."], "caution": "The crystal's structure or ground state is in some doubt; see the notes after the results.", "values": {"conductivity_W_per_m_K": 8.0, "conductivity_by_axis_W_per_m_K": {"a": 9.2, "b": 8.8, "c": 6.7}, "principal_conductivities_W_per_m_K": [6.0, 8.7, 9.3], "isotopically_pure_conductivity_W_per_m_K": 8.0, "conductivity_in_100_nm_grains_W_per_m_K": 5.9, "conductivity_by_axis_within_one_100_nm_grain_W_per_m_K": {"a": 6.9, "b": 6.7, "c": 4.8}, "frequency_below_which_heat_is_carried_in_100_nm_grains_cm-1": {"50%": 112, "90%": 276}, "percent_of_heat_by_the_lowest_three_branches_in_100_nm_grains": 71, "lattice_thermal_diffusivity_mm2_per_s": 2.4, "isochoric_heat_capacity_MJ_per_m3_K": 3.41, "heat_carriers": {"median_free_path_nm": 25, "median_speed_km_per_s": 3.9, "median_lifetime_ps": 5.5, "percent_of_heat_capacity_that_carries_half_the_heat": 0.99}, "frequency_below_which_heat_is_carried_cm-1": {"50%": 93, "90%": 240}, "percent_of_heat_by_frequency_cm-1": {"0 to 50": 16, "50 to 100": 39, "100 to 150": 21, "150 to 200": 10, "200 to 250": 5, "250 to 300": 3, "300 to 350": 2, "over 350": 5}, "percent_of_heat_by_branch": {"1": 23, "2": 27, "3": 29, "4": 4, "5": 2, "6": 2, "7 to 39": 13}, "modes_that_carry_the_most_heat": [{"branch": 3, "at": "q = (0, 1/9, 0)", "equivalent_wavevectors": 2, "frequency_cm-1": 53, "speed_km_per_s": 7.4, "lifetime_ps": 23, "percent_of_heat": 2.7}, {"branch": 3, "at": "q = (1/9, 0, 0)", "equivalent_wavevectors": 2, "frequency_cm-1": 61, "speed_km_per_s": 7.4, "lifetime_ps": 18, "percent_of_heat": 2.5}, {"branch": 3, "at": "q = (0, 1/9, −1/7)", "equivalent_wavevectors": 2, "frequency_cm-1": 57, "speed_km_per_s": 6.8, "lifetime_ps": 17, "percent_of_heat": 2.0}, {"branch": 3, "at": "q = (0, 0, 1/7)", "equivalent_wavevectors": 2, "frequency_cm-1": 66, "speed_km_per_s": 6.9, "lifetime_ps": 15, "percent_of_heat": 1.8}, {"branch": 2, "at": "q = (1/9, 0, −1/7)", "equivalent_wavevectors": 2, "frequency_cm-1": 42, "speed_km_per_s": 4.1, "lifetime_ps": 41, "percent_of_heat": 1.8}, {"branch": 3, "at": "q = (1/9, 1/9, −1/7)", "equivalent_wavevectors": 2, "frequency_cm-1": 76, "speed_km_per_s": 7.2, "lifetime_ps": 14, "percent_of_heat": 1.7}, {"branch": 3, "at": "q = (1/9, −1/9, 0)", "equivalent_wavevectors": 2, "frequency_cm-1": 75, "speed_km_per_s": 7.5, "lifetime_ps": 14, "percent_of_heat": 1.7}, {"branch": 1, "at": "q = (0, 1/9, 0)", "equivalent_wavevectors": 2, "frequency_cm-1": 28, "speed_km_per_s": 4.4, "lifetime_ps": 38, "percent_of_heat": 1.6}], "heat_capacity_weighted_anharmonic_linewidth_percent_of_frequency": 1.7, "cubic_forces_at_classical_thermal_displacements_percent_of_harmonic": 20, "four_phonon_percent_of_heat_carrying_phonons_scattering": 6, "tunnelling_percent_of_conductivity": 6}, "structure": {"cell": {"a": 4.899, "b": 5.729, "c": 6.114, "alpha": 116.89, "beta": 107.35, "gamma": 90.07}, "sites": [["Ca", "2i", 0.1725, 0.7216, 0.4505], ["Co", "1a", 0, 0, 0], ["Co", "2i", 0.4951, 0.2559, 0.0006], ["O", "2i", 0.1059, 0.6824, 0.8093], ["O", "2i", 0.1153, 0.1237, 0.8021], ["O", "2i", 0.4036, 0.0887, 0.1924], ["O", "2i", 0.4644, 0.5895, 0.2052]], "relaxed_in": "r²SCAN+U (U = 2.3 eV on Co)", "starting_structure": "a calculated one from the Materials Project"}, "ground_state": {"method": "r²SCAN+U", "program": "dft", "energy_above_hull_meV_per_atom": 40, "magnetic_order": "ferrimagnetic", "kind_of_order_is_decided_in_this_method": false}, "notes_on_the_results": {"notes": ["The direction of the lowest principal value lies 5° from the normal to a and b.", "The forces are those of the ferrimagnetic state that was calculated, at 0 K. Its spins or orbitals then have less symmetry than the crystal, so the fit averages the force constants over their domains, and misses the harmonic forces by 2.1%. Heat that the spins carry is left out, and so is their scattering of phonons. That scattering would lower the lattice's part, above all where the spins are disordered. In our test at 300 K, MnF₂, MnO and MnTe, and NiO and Fe₂O₃ with a U, came out at 0.7 to 1.4 times their measured conductivities, but Cr₂O₃ at 3.4 times.", "The conductivity would be 7% higher without four-phonon scattering, and unchanged in the relaxation-time approximation.", "Our own correction for the longest sound waves, which phono3py's mesh samples poorly, gives 13% of the conductivity.", "The grains' walls are taken to scatter every phonon. The conductivity in grains includes 0.45 W/(m K) of tunnelling, which was calculated again with the walls' scattering added to the modes' widths. The values by axis within one grain include tunnelling.", "Tunnelling isn't calculated again for the mean values without four-phonon scattering and with one isotope of each element, but is held at 0.45 W/(m K).", "By the fitted force constants, the lowest optical mode at Γ is 185 cm⁻¹, moving the atoms mostly along b, with 62% of its kinetic energy on Ca, 24% on Co (24% on Co2) and 13% on O; and the lowest mode of the waves that double the cell, at q = (0, 0, 1/2), is 72 cm⁻¹, moving the atoms mostly along b, with 60% of its kinetic energy on Co (43% on Co2 and 17% on Co1) and 37% on O (13% on O4 and 12% on O3). A mode can be low because its atoms are heavy, so these shares needn't show which atom is held most loosely.", "A separate calculation of its harmonic spectrum, by frozen waves, found no imaginary mode at its own wavevectors.", "The remaining notes are on the crystal's structure and ground state.", "The crystal's relaxation began in space group C2/m with 13 atoms in the primitive cell, and didn't keep that symmetry.", "Learned potentials relaxed some other structures of this formula and put them higher, and DFT didn't calculate them, so one may still be lower.", "The magnetic order is undecided, since the lowest states are too close to rank with confidence."]}, "run_times": {"this_property": ["Drawing of randomly displaced supercells: 2 s on 4 vCPUs (Intel Xeon).", "r²SCAN+U single point, 146 runs (spin-polarised): from 15 s (39 atoms, 12 k-points) to 2.2 min (65 atoms, 12 k-points) on 16 vCPUs (AMD EPYC), summing to 91 min.", "PBEsol+U single point, 4 runs (13 atoms, spin-polarised): from 11 s (36 k-points, light settings) to 21 s (64 k-points) on 4 vCPUs (AMD EPYC), summing to 64 s.", "PBEsol+U search for the lowest filling of the orbitals, 2 runs (13 atoms, 3×3×3 k-mesh, spin-polarised, light settings): 17 to 40 s each on 4 vCPUs (AMD EPYC).", "PBEsol+U relaxation, 2 runs (13 atoms, spin-polarised): 29 s (288 k-points, 2 steps) and 41 s (150 k-points, 9 steps) on 16 vCPUs (AMD EPYC).", "PBEsol+U single point with band energies, 3 runs (13 atoms, 288 k-points, spin-polarised): from 23 s (bands at 30 k-points) to 70 s (bands at 454 k-points) on 16 vCPUs (AMD EPYC), summing to 2.0 min.", "PBEsol+U DFPT permittivity and Born charges with their ground state (13 atoms, 175 k-points, further k-points of its own for the field's response, spin-polarised): 81 s on 16 vCPUs (AMD EPYC).", "phono3py and FourPhonon, phonon Boltzmann transport with three-phonon scattering and randomly sampled four-phonon processes, after a fit of force constants to given forces (13 atoms, 567 three-phonon q-points): 8.0 min on 16 vCPUs (AMD EPYC).", "Together these used 28 vCPU-hours."]}}